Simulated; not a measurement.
{"formula": "Ag2ZnSiTe4", "space_group": "I-4", "property": "quasiparticle band gap", "method": {"name": "G₀W₀ from r²SCAN with the DFT code's correction for the incomplete basis, without phonons or spin–orbit coupling, but for the values that name the coupling", "program": "The DFT code, with the basis correction from", "known_error": "In our tests on 29 compounds of Ag, G₀W₀ from r²SCAN with the basis correction and the self-energy's diagonal alone missed 16 measured band gaps by 0.2 eV on average (by 7% in the median) and by 0.4 at worst, and was too wide in 4 and too narrow in 12. It lay from 0.27 eV below to 0.70 eV above the 13 measured optical gaps, which excitons can lower, and differed from them by 9% in the median. Spin–orbit coupling was included in those tests."}, "notes": ["For the gap with spin–orbit coupling, each band edge is moved as the coupling moves it in r²SCAN."], "structure": {"cell": {"a": 6.303, "c": 11.816}, "sites": [["Ag", "2a", 0, 0, 0], ["Ag", "2c", 0, 0.5, 0.25], ["Zn", "2b", 0, 0, 0.5], ["Si", "2d", 0, 0.5, 0.75], ["Te", "8g", 0.2243, 0.2593, 0.6269]], "relaxed_in": "r²SCAN+rVV10", "starting_structure": "a calculated one, made by putting other elements into a structure from the Materials Project or the Crystallography Open Database and relaxing it with the learned potential PET-OMat"}, "values": {"band_gap_eV": 1.75, "gap_type": "direct", "valence_top_at": "Γ", "conduction_bottom_at": "Γ", "least_direct_gap_eV": 1.75, "numerical_error_eV": 0.25, "quasiparticle_weight_at_valence_top": 0.77, "quasiparticle_weight_at_conduction_bottom": 0.78, "gap_between_the_same_states_in_r²SCAN_eV": 1.12, "gap_between_the_same_states_with_bare_exchange_eV": 6.7, "band_gap_with_spin_orbit_eV": 1.58, "least_direct_gap_with_spin_orbit_eV": 1.58}, "ground_state": {"method": "r²SCAN+rVV10", "program": "dft", "energy_above_hull_meV_per_atom": 1, "band_gap_eV": 1.1, "band_gap_with_spin_orbit_eV": 0.92, "magnetic_order": "none"}, "notes_on_the_results": {"notes": ["G₀W₀ starts from r²SCAN without rVV10, whose gap on this structure is 1.12 eV.", "On 64 k-points, with the screening and the empty bands cut off at 100 eV, G₀W₀'s gap is an unconverged 1.59 eV between the final edge states. Extrapolating the mesh, from 32 and 64 points, changes that by +0.04 eV. The DFT code's own correction for the incomplete basis, taken from two further runs on that finer mesh, one without it and one with it and with the program's own choice of bands and screening cutoff, changes it by +0.11 eV. The numerical error is about ±0.25 eV, mostly from the basis. The basis's share of that error isn't measured for this crystal, but is taken as 40% of the correction, and at least 0.25 eV.", "The compact d levels of Ag and Zn converge very slowly with the basis in GW, so where they form a band edge, the gap rests on the DFT code's correction for that basis, and may be off by a few tenths of an eV. Its accuracy isn't established for Zn, where the error may be larger.", "As is usual, this G₀W₀ takes only the self-energy's diagonal, and linearises the quasiparticle equation. The weights Z are from the runs without the basis correction.", "The DFT code gives the quasiparticle levels and their correction for the basis, and our own scripts extrapolate them in k-points and interpolate them onto a denser mesh of k-points."]}, "run_times": {"this_property": ["G₀W₀@r²SCAN quasiparticle energies with their ground state, 2 runs (8 atoms, 592 bands, 100 eV screening cutoff): 12 s (32 k-points) and 27 s (4×4×4 k-mesh) on 16 vCPUs (AMD EPYC).", "r²SCAN+rVV10 single point with band energies, 2 runs (8 atoms, 36 k-points): 11 s (bands at 9 k-points) and 11 s (bands at 1 k-point) on 4 vCPUs (Intel Xeon).", "G₀W₀@r²SCAN quasiparticle energies without the basis correction, with their ground state (8 atoms, 4×4×4 k-mesh, 592 bands, 100 eV screening cutoff): 2.5 min on 4 vCPUs (Intel Xeon).", "G₀W₀@r²SCAN quasiparticle energies with the basis correction, with their ground state (8 atoms, 4×4×4 k-mesh, 361 bands, 100 eV screening cutoff): 2.4 min on 4 vCPUs (Intel Xeon).", "r²SCAN single point (8 atoms, 36 k-points): 6 s on 4 vCPUs (Intel Xeon 6975P-C).", "r²SCAN single point (8 atoms, 200 k-points): 9 s on 16 vCPUs (Intel Xeon).", "r²SCAN single point with band energies, 2 runs (8 atoms, 36 k-points): 11 s (bands at 18 k-points) and 20 s (bands at 62 k-points) on 4 vCPUs (Intel Xeon Platinum 8488C).", "r²SCAN+SOC single point with band energies (8 atoms, 36 k-points, with a search for the band edges over many further k-points): 40 s on 4 vCPUs (Intel Xeon 6975P-C).", "r²SCAN single point with band energies (8 atoms, 36 k-points, bands at 1 k-point): 10 s on 4 vCPUs (Intel Xeon Platinum 8175M).", "Together these used 40 vCPU-minutes."]}}